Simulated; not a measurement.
{"material": "ZrO2 with Ge on 3.12% of the cation sites and uncompensated vacancies on 3.12% of the O sites, stress-free", "wanted": "its permittivity, stiffness and piezoelectric constants", "series": ["ZrO2 with 1 Ge on cation sites and n uncompensated anion vacancies, in a cell of 32 formula units, stress-free: the number n changes", "Fluorite oxides with 1 Ge on cation sites and 2 uncompensated anion vacancies, in a cell of 32 formula units, stress-free: the host changes", "ZrO2 with 1 X on cation sites and 2 uncompensated anion vacancies, in a cell of 32 formula units, stress-free: the element X changes", "ZrO2 with n Ge on cation sites and 2 uncompensated anion vacancies, in a cell of 32 formula units, stress-free: the number n changes"], "method": "Plane-wave PAW DFT in our DFT code, at 0 K, in a neutral periodic cell of 32 formula units, Zr31GeO62, with a smooth cutoff centred at 570 eV (510 in HSE06). Structures were searched with the learned potential PET-MAD, and relaxed on the forces of r²SCAN+rVV10. The cations are in one fixed quasi-random arrangement. Vacancies and guest anions are on the lowest sites that a search of each stress-free phase found. The search for the tetragonal phase leans against forms in which Hf and Zr lose their eighth bond, so such a form can lie lower. The cell's edges are relaxed and its angles held, but for the monoclinic one. Values in r²SCAN, PBEsol, LDA and HSE06 are each relaxed again in that functional, on its own lattice. Gaps are between the last filled and the first empty level on four k-points that include Γ, after a search for lower electronic states. Optical permittivities and Born charges are by perturbation theory, on k-points that our DFT code refines. The ions' harmonic response, the stiffness and the Berry phases are by finite differences on the k-point (¼, ¼, ¼), and in HSE06 on those four points.", "definitions": "Permittivities are relative and at fixed strain, stiffnesses are at fixed field, and piezoelectric constants are the proper ones. All are those of one domain, with no part from moving walls, hopping defects or a change of phase. Axes 1, 2 and 3 are x, y and z, which lie along or near each cell's a, b and c. In the polar phase a is the long axis, and c points along the polarisation as counted from the fluorite structure. The tetragonal phase has a cell like the fluorite's, and its fourfold axis is that of its largest shift, which is usually a. d33f is along c, with the plane across it clamped. A mean is a third of the trace. The effective polar frequency is that at which one vibration with all the Born charges' strength would give the ions' part of the permittivity. The shifts are means along axis 3, for a field or a strain along it, and linearity is tested only there. Coordinations are Hoppe's effective ones.", "known_errors": ["Mean errors of r²SCAN+rVV10 against measurements at room temperature, with marks that were set beforehand: monoclinic and polar fluorites' static permittivity, 17% on 4 values (mark 25%); bulk yttria-stabilised zirconia's static permittivity, 21% on 4 values (mark 20%) and 44% on 1 change with doping, which misses; doped tetragonal and cubic films' static permittivity, 41% on 6 values (mark 25%), which misses; yttria-stabilised zirconia's optical permittivity, 9% on 1 value (mark 10%).", "For HfO2 and its alloys alone, the sizes were off by these amounts: static permittivity −31 to +145% (8 values).", "For ZrO2 and its alloys alone, the sizes were off by these amounts: static permittivity −11 to +27% (6 values); optical permittivity +9% (1 value).", "Laboratories differ by up to about half on these permittivities. Stiffnesses, piezoelectric constants, strained films and uncompensated vacancies weren't checked against measurements.", "Against denser k-meshes, in one or two doped cells, the semilocal permittivities, stiffnesses and e33 moved by 0.2% at most, and the shears' e by under 2%, but the one k-point splits tetragonal HfO2's two equal principal values by up to 6%.", "In 16 polar cells VASP, along our DFT code's patterns of shifts, differed on average by 2.9% in the ions' part of ε33, 3.7% in e33 and 0.6% in C33.", "In 3 doped hafnias, the standard deviation between two or three quasi-random arrangements was 0 to 2% in the monoclinic phase's mean static permittivity, 1 to 5% in the polar one's, 18 to 39% in the tetragonal one's and 7 to 43% in e33.", "In 5 doped zirconias, the standard deviation between two or three quasi-random arrangements was 0 to 1% in the monoclinic phase's mean static permittivity, 1 to 10% in the polar one's, 2 to 7% in the tetragonal one's and 3 to 32% in e33."], "phases": {"polar orthorhombic (Pca2₁)": {"mean_static_permittivity": {"r²SCAN+rVV10": 25.4, "r²SCAN": 26.2, "PBEsol": 26.8, "LDA": 25.2, "HSE06": 25.2}, "static_permittivity_11_22_33": {"r²SCAN+rVV10": [21.2, 27.4, 27.7], "r²SCAN": [21.6, 28.5, 28.6], "PBEsol": [22.5, 29.4, 28.6], "LDA": [21.2, 27.4, 26.9], "HSE06": [20.8, 27.4, 27.4]}, "mean_optical_permittivity": {"r²SCAN+rVV10": 5.3, "r²SCAN": 5.28, "PBEsol": 5.81, "LDA": 5.81, "HSE06": 4.9}, "e33_C_per_m2": {"r²SCAN+rVV10": -1.66, "r²SCAN": -1.44, "PBEsol": -1.59, "LDA": -1.87, "HSE06": -1.34}, "e31_C_per_m2": {"r²SCAN+rVV10": -1.61, "r²SCAN": -1.84, "PBEsol": -1.52, "LDA": -1.2, "HSE06": -1.9}, "e32_C_per_m2": {"r²SCAN+rVV10": -2.04, "r²SCAN": -2.0, "PBEsol": -1.96, "LDA": -1.96, "HSE06": -1.89}, "e15_C_per_m2": {"r²SCAN+rVV10": -0.23, "r²SCAN": -0.27, "PBEsol": -0.23, "LDA": -0.16, "HSE06": -0.29}, "e24_C_per_m2": {"r²SCAN+rVV10": 0.7, "r²SCAN": 0.71, "PBEsol": 0.75, "LDA": 0.75, "HSE06": 0.63}, "d33_pm_per_V": {"r²SCAN+rVV10": -2.8, "r²SCAN": -1.9, "PBEsol": -2.8, "LDA": -4.0, "HSE06": -1.5}, "d31_pm_per_V": {"r²SCAN+rVV10": -2.2, "r²SCAN": -3.6, "PBEsol": -2.0, "LDA": -0.3, "HSE06": -4.2}, "d32_pm_per_V": {"r²SCAN+rVV10": -4.0, "r²SCAN": -3.8, "PBEsol": -4.1, "LDA": -4.1, "HSE06": -3.3}, "d15_pm_per_V": {"r²SCAN+rVV10": -2.8, "r²SCAN": -3.6, "PBEsol": -2.9, "LDA": -1.9, "HSE06": -3.9}, "d24_pm_per_V": {"r²SCAN+rVV10": 8.6, "r²SCAN": 8.9, "PBEsol": 9.8, "LDA": 9.3, "HSE06": 7.6}, "d33f_pm_per_V": {"r²SCAN+rVV10": -4.86, "r²SCAN": -4.17, "PBEsol": -4.84, "LDA": -5.56, "HSE06": -3.69}, "C11_C22_C33_GPa": {"r²SCAN+rVV10": [346, 350, 339], "r²SCAN": [326, 350, 344], "PBEsol": [336, 338, 327], "LDA": [369, 353, 335], "HSE06": [323, 366, 359]}, "C23_C13_C12_GPa": {"r²SCAN+rVV10": [116, 104, 136], "r²SCAN": [117, 97, 126], "PBEsol": [114, 104, 135], "LDA": [119, 119, 153], "HSE06": [121, 95, 125]}, "C44_C55_C66_GPa": {"r²SCAN+rVV10": [82, 82, 111], "r²SCAN": [80, 76, 106], "PBEsol": [76, 78, 106], "LDA": [81, 86, 115], "HSE06": [83, 76, 107]}, "Hill_bulk_and_shear_moduli_GPa": {"r²SCAN+rVV10": [194, 99], "r²SCAN": [189, 96], "PBEsol": [189, 94], "LDA": [204, 100], "HSE06": [192, 99]}, "gap_eV": {"r²SCAN+rVV10": 2.11, "r²SCAN": 2.09, "PBEsol": 1.8, "LDA": 1.78, "HSE06": 2.64}, "lattice_constants_A": {"r²SCAN+rVV10": [5.28, 5.055, 5.093], "r²SCAN": [5.295, 5.068, 5.109], "PBEsol": [5.263, 5.045, 5.08], "LDA": [5.219, 5.01, 5.039], "HSE06": [5.277, 5.053, 5.095]}, "what_explains_them_in_r²SCAN+rVV10": {"volume_per_cation_site_A3": 33.98, "density_g_per_cm3": 5.944, "by_element": {"Ge": {"coordination": 1.8, "bond_A": 2.017, "bader_charge_e": 0.37, "mean_born_charge_e": 1.05, "shift_against_O_pm_per_MV_per_cm": 0.03, "shift_against_O_pm_per_percent_of_strain": -2.83}, "Zr": {"coordination": 6.5, "bond_A": 2.139, "bader_charge_e": 2.68, "mean_born_charge_e": 5.4, "shift_against_O_pm_per_MV_per_cm": 0.94, "shift_against_O_pm_per_percent_of_strain": -1.21}, "O": {"coordination": 3.3, "bond_A": 2.137, "bader_charge_e": -1.34, "mean_born_charge_e": -2.72}}, "largest_shear_stress_that_the_held_shape_leaves_GPa": 0.7, "anions'_mean_polar_shift_A": 0.261, "vacancies'_and_guest_anions'_sites": [{"what": "anion vacancy", "bonded_sites": ["Ge", "Zr", "Zr", "Zr"], "nearest_dopant_A": 2.2, "nearest_vacancy_A": 3.4}, {"what": "anion vacancy", "bonded_sites": ["Ge", "Zr", "Zr"], "nearest_dopant_A": 2.0, "nearest_vacancy_A": 3.4}], "effective_polar_frequency_per_cm": 305, "ions'_part_of_the_permittivity_33": {"linear": 22.5, "between fields of ±1 MV/cm": 22.5}, "with_the_ions_clamped": {"e33_C_per_m2": 0.65, "C33_GPa": 406}, "ions'_part_of_e33_C_per_m2": {"linear": -2.31, "between strains of ±0.5%": -2.32}}}, "tetragonal (P4₂/nmc)": {"mean_static_permittivity": {"r²SCAN+rVV10": 44.7, "r²SCAN": 49.1, "PBEsol": 48.2, "LDA": 37.7, "HSE06": 46.7}, "static_permittivity's_principal_values": {"r²SCAN+rVV10": [20.2, 55.0, 59.0], "r²SCAN": [20.0, 61.3, 65.9], "PBEsol": [21.7, 58.9, 63.9], "LDA": [23.4, 44.1, 45.8], "HSE06": [20.3, 57.2, 62.5]}, "mean_optical_permittivity": {"r²SCAN+rVV10": 5.47, "r²SCAN": 5.45, "PBEsol": 6.01, "LDA": 6.04, "HSE06": 5.06}, "Hill_bulk_and_shear_moduli_GPa": {"r²SCAN+rVV10": [183, 56]}, "gap_eV": {"r²SCAN+rVV10": 1.57, "r²SCAN": 1.54, "PBEsol": 1.27, "LDA": 1.22, "HSE06": 2.13}, "lattice_constants_A": {"r²SCAN+rVV10": [5.192, 5.082, 5.082], "r²SCAN": [5.219, 5.093, 5.093], "PBEsol": [5.168, 5.07, 5.07], "LDA": [5.093, 5.033, 5.034], "HSE06": [5.195, 5.076, 5.075]}, "share_of_Hf_and_Zr_with_eight_bonds_of_those_that_vacancies_allow": {"r²SCAN+rVV10": 1.0, "r²SCAN": 0.99, "PBEsol": 1.0, "LDA": 1.0, "HSE06": 0.99}, "what_explains_them_in_r²SCAN+rVV10": {"volume_per_cation_site_A3": 33.53, "density_g_per_cm3": 6.025, "by_element": {"Ge": {"coordination": 2.3, "bond_A": 2.057, "bader_charge_e": 0.4, "mean_born_charge_e": 1.53, "shift_against_O_pm_per_MV_per_cm": 0.62}, "Zr": {"coordination": 6.5, "bond_A": 2.147, "bader_charge_e": 2.68, "mean_born_charge_e": 5.48, "shift_against_O_pm_per_MV_per_cm": 2.14}, "O": {"coordination": 3.3, "bond_A": 2.148, "bader_charge_e": -1.35, "mean_born_charge_e": -2.76}}, "largest_shear_stress_that_the_held_shape_leaves_GPa": 0.2, "anions'_mean_tetragonal_shift_along_a_b_c_A": [0.26, 0.04, 0.05], "vacancies'_and_guest_anions'_sites": [{"what": "anion vacancy", "bonded_sites": ["Ge", "Zr", "Zr", "Zr"], "nearest_dopant_A": 2.1, "nearest_vacancy_A": 3.3}, {"what": "anion vacancy", "bonded_sites": ["Ge", "Zr", "Zr", "Zr"], "nearest_dopant_A": 2.1, "nearest_vacancy_A": 3.3}], "effective_polar_frequency_per_cm": 221, "ions'_part_of_the_permittivity_33": {"linear": 53.2, "between fields of ±1 MV/cm": 53.2}}}, "monoclinic (P2₁/c)": {"mean_static_permittivity": {"r²SCAN+rVV10": 19.6, "r²SCAN": 19.9, "PBEsol": 20.6, "LDA": 19.6, "HSE06": 19.1}, "static_permittivity's_principal_values": {"r²SCAN+rVV10": [16.4, 20.3, 22.2], "r²SCAN": [16.8, 20.6, 22.5], "PBEsol": [17.2, 21.2, 23.3], "LDA": [16.3, 20.2, 22.2], "HSE06": [16.4, 19.6, 21.4]}, "mean_optical_permittivity": {"r²SCAN+rVV10": 5.11, "r²SCAN": 5.07, "PBEsol": 5.59, "LDA": 5.6, "HSE06": 4.69}, "Hill_bulk_and_shear_moduli_GPa": {"r²SCAN+rVV10": [169, 85]}, "gap_eV": {"r²SCAN+rVV10": 1.52, "r²SCAN": 1.54, "PBEsol": 1.18, "LDA": 1.12, "HSE06": 2.16}, "lattice_constants_A": {"r²SCAN+rVV10": [5.309, 5.127, 5.223], "r²SCAN": [5.34, 5.15, 5.22], "PBEsol": [5.303, 5.124, 5.206], "LDA": [5.25, 5.081, 5.175], "HSE06": [5.328, 5.144, 5.196]}, "what_explains_them_in_r²SCAN+rVV10": {"angles_deg": [90.0, 90.0, 99.2], "volume_per_cation_site_A3": 35.08, "density_g_per_cm3": 5.757, "by_element": {"Ge": {"coordination": 2.0, "bond_A": 1.91, "bader_charge_e": 0.49, "mean_born_charge_e": 1.48, "shift_against_O_pm_per_MV_per_cm": 0.47}, "Zr": {"coordination": 6.6, "bond_A": 2.138, "bader_charge_e": 2.67, "mean_born_charge_e": 5.29, "shift_against_O_pm_per_MV_per_cm": 0.56}, "O": {"coordination": 3.4, "bond_A": 2.136, "bader_charge_e": -1.34, "mean_born_charge_e": -2.67}}, "vacancies'_and_guest_anions'_sites": [{"what": "anion vacancy", "bonded_sites": ["Ge", "Zr", "Zr"], "nearest_dopant_A": 2.1, "nearest_vacancy_A": 2.6}, {"what": "anion vacancy", "bonded_sites": ["Ge", "Zr", "Zr"], "nearest_dopant_A": 2.1, "nearest_vacancy_A": 2.6}], "effective_polar_frequency_per_cm": 351, "ions'_part_of_the_permittivity_33": {"linear": 15.2, "between fields of ±1 MV/cm": 15.2}}}}, "changes": {"from": "ZrO2 with Ge on 3.12% of the cation sites, stress-free", "the polar phase's mean static permittivity": {"r²SCAN+rVV10": 0.0, "r²SCAN": -0.2, "PBEsol": 0.1, "LDA": 0.4, "HSE06": -0.2, "methods_agree_on_the_sign": "too close to tell"}, "the polar phase's e33, in C/m²": {"r²SCAN+rVV10": 0.08, "r²SCAN": 0.14, "PBEsol": 0.04, "LDA": -0.04, "HSE06": 0.17, "methods_agree_on_the_sign": "no"}, "the polar phase's d33 with its plane clamped, in pm/V": {"r²SCAN+rVV10": -0.26, "r²SCAN": -0.03, "PBEsol": -0.38, "LDA": -0.69, "HSE06": 0.14, "methods_agree_on_the_sign": "no"}, "the tetragonal phase's mean static permittivity": {"r²SCAN+rVV10": 2.7, "r²SCAN": 1.0, "PBEsol": 4.2, "LDA": 3.0, "HSE06": 1.6, "methods_agree_on_the_sign": "yes"}, "the monoclinic phase's mean static permittivity": {"r²SCAN+rVV10": -0.1, "r²SCAN": -0.2, "PBEsol": 0.0, "LDA": 0.1, "HSE06": -0.1, "methods_agree_on_the_sign": "too close to tell"}}, "r²SCAN+rVV10_structure_of_the_polar_phase": {"cell_A": [[10.559, 0.0, 0.0], [0.0, 10.111, 0.0], [0.0, 0.0, 10.186]], "fractional_positions": {"Ge": "0.0506 0.0303 0.9425", "Zr": "0.9796 0.9905 0.5069; 0.0046 0.7576 0.7571; 0.0109 0.7614 0.2491; 0.9808 0.4853 0.0015; 0.9802 0.4971 0.5003; 0.0117 0.2654 0.7448; 0.0064 0.2594 0.2625; 0.7646 0.9862 0.7553; 0.7692 0.9878 0.2437; 0.7354 0.7595 0.0045; 0.7324 0.7589 0.5010; 0.7619 0.4891 0.7523; 0.7619 0.4913 0.2489; 0.7337 0.2501 0.0028; 0.7302 0.2540 0.4995; 0.4812 0.9886 0.0031; 0.4850 0.9892 0.4981; 0.5143 0.7557 0.7515; 0.5132 0.7567 0.2529; 0.4872 0.4894 0.0032; 0.4820 0.4906 0.5004; 0.5154 0.2584 0.7501; 0.5141 0.2548 0.2519; 0.2719 0.9910 0.7459; 0.2605 0.9870 0.2541; 0.2352 0.7515 0.0088; 0.2288 0.7583 0.5046; 0.2621 0.4972 0.7520; 0.2603 0.4891 0.2525; 0.2431 0.2606 0.9975; 0.2317 0.2582 0.4998", "O": "0.8607 0.8468 0.8717; 0.8797 0.8530 0.6258; 0.8657 0.8570 0.3806; 0.8678 0.8340 0.1356; 0.9321 0.5825 0.8191; 0.8125 0.5899 0.5715; 0.9295 0.5888 0.3201; 0.8113 0.5795 0.0639; 0.8652 0.3479 0.8743; 0.8819 0.3574 0.6231; 0.8615 0.3553 0.3757; 0.8855 0.3500 0.1266; 0.9395 0.0838 0.8005; 0.8120 0.0888 0.5723; 0.9308 0.0898 0.3258; 0.8105 0.0926 0.0783; 0.6106 0.8907 0.8773; 0.6325 0.8929 0.6270; 0.6134 0.8898 0.3761; 0.6276 0.8945 0.1257; 0.6786 0.6555 0.8192; 0.5627 0.6582 0.5715; 0.6800 0.6562 0.3223; 0.5652 0.6559 0.0746; 0.6131 0.3930 0.8746; 0.6323 0.3917 0.6249; 0.6117 0.3922 0.3755; 0.6332 0.3886 0.1263; 0.6820 0.1562 0.8215; 0.5618 0.1587 0.5711; 0.6782 0.1553 0.3232; 0.5578 0.1588 0.0697; 0.3566 0.8577 0.8773; 0.3836 0.8563 0.6256; 0.3625 0.8521 0.3776; 0.3849 0.8537 0.1265; 0.4267 0.5931 0.8267; 0.3140 0.5922 0.5755; 0.4283 0.5872 0.3212; 0.3139 0.5843 0.0741; 0.3646 0.3571 0.8736; 0.3809 0.3573 0.6265; 0.3611 0.3544 0.3748; 0.3840 0.3546 0.1250; 0.4304 0.0933 0.8230; 0.3142 0.0896 0.5681; 0.4297 0.0870 0.3198; 0.3041 0.0868 0.0703; 0.1287 0.8932 0.6398; 0.1133 0.8941 0.3837; 0.1434 0.8737 0.1369; 0.1762 0.6705 0.8250; 0.0619 0.6603 0.5761; 0.1789 0.6530 0.3301; 0.0668 0.6464 0.0759; 0.1176 0.3938 0.8751; 0.1328 0.3950 0.6258; 0.1108 0.3928 0.3770; 0.1309 0.3694 0.1257; 0.1770 0.1520 0.8247; 0.0646 0.1631 0.5664; 0.1774 0.1585 0.3156"}}, "run_times": ["one phase's search with PET-MAD, and its r²SCAN+rVV10 relaxations in our DFT code, 3 runs (96 atoms): 170 to 213 s each on 4 vCPUs (AMD EPYC).", "one phase's search with PET-MAD, and its r²SCAN+rVV10 relaxations in our DFT code, 3 runs (96 atoms): 136 to 221 s each on 8 vCPUs (AMD EPYC).", "r²SCAN+rVV10 single points in our DFT code with a vacancy on each distinct site, and relaxations with steps from PET-MAD, 6 runs (94 to 95 atoms): 996 to 1,859 s each on 8 vCPUs (AMD EPYC).", "r²SCAN+rVV10 relaxations and responses to fields and strains, for 3 phases, in our DFT code (94 atoms): 206 s on one H200.", "the phases relaxed again in r²SCAN, in our DFT code, with steps from PET-MAD (94 atoms): 282 s on 8 vCPUs (AMD EPYC).", "r²SCAN relaxations and responses to fields and strains, for 3 phases, in our DFT code (94 atoms): 104 s on one H200.", "the phases relaxed again in PBEsol, in our DFT code, with steps from PET-MAD (94 atoms): 226 s on 8 vCPUs (AMD EPYC).", "PBEsol relaxations and responses to fields and strains, for 3 phases, in our DFT code (94 atoms): 94 s on one H200.", "the phases relaxed again in LDA, in our DFT code, with steps from PET-MAD (94 atoms): 335 s on 8 vCPUs (AMD EPYC).", "LDA relaxations and responses to fields and strains, for 3 phases, in our DFT code (94 atoms): 83 s on one H200.", "HSE06 relaxations and responses to fields and strains, for 3 phases, in our DFT code (94 atoms): 375 s on one H200."]}